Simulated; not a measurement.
{"formula": "VAlAsO", "space_group": "P4/nmm", "property": "band gap", "method": {"name": "HSE06, without phonons or spin–orbit coupling", "program": "dft", "known_error": "In our tests HSE06 left no gap in two magnets that are measured to have one of about 1 eV or more."}, "notes": ["The calculation keeps the crystal's symmetry, so it could miss a gap that needs orbitals or charges to order, or atoms to pair.", "The remaining notes are on the crystal's structure and ground state.", "r²SCAN can give a metal moments that are too large, or that the real one lacks, and can choose the wrong order."], "values": {"band_gap_eV": 0.0, "sizes_of_the_largest_moments_within_atomic_spheres_μB": {"V": 1.32}}, "structure": {"origin_choice": 2, "cell": {"a": 3.565, "c": 8.549}, "sites": [["V", "2a", 0.75, 0.25, 0], ["Al", "2c", 0.25, 0.25, 0.4089], ["As", "2c", 0.25, 0.25, 0.7952], ["O", "2b", 0.75, 0.25, 0.5]], "relaxed_in": "r²SCAN", "starting_structure": "a calculated one from the Open Quantum Materials Database"}, "ground_state": {"method": "r²SCAN", "program": "dft", "energy_above_hull_meV_per_atom": 578, "band_gap_eV": 0.0, "magnetic_order": "antiferromagnetic"}, "run_times": {"this_property": ["HSE06 single point with band energies (8 atoms, 128 k-points, bands at 3 k-points, spin-polarised): 4.9 min on 16 vCPUs (AMD EPYC).", "PBEsol+U single point, 4 runs (8 atoms, 32 k-points, spin-polarised): 6 to 8 s each on 4 vCPUs (AMD EPYC), summing to 29 s.", "PBEsol+U search for the lowest filling of the orbitals (8 atoms, 32 k-points, spin-polarised, light settings): 54 s on 4 vCPUs (AMD EPYC).", "HSE06 single point (8 atoms, 128 k-points, spin-polarised): 26 s on 16 vCPUs (AMD EPYC).", "Together these used 90 vCPU-minutes."]}}